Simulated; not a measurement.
{"formula": "Ag2Mn3Cl8", "space_group": "R-3m", "property": "effective masses", "method": {"name": "r²SCAN+U without spin–orbit coupling or phonons, as the bare bands' conductivity masses, averaged over each edge's carriers at 300 K", "program": "The DFT code and BoltzTraP2 26.3.1"}, "notes": ["A carrier's mass is the harmonic mean over directions.", "The distance to the next band is the least at one k-point, among the states within 0.1 eV of the edge.", "Spin–orbit coupling splits a degenerate valence top, and can make the holes' density-of-states mass lighter.", "The moments are held in their order, which a real crystal may have lost at 300 K. Another order, even of nearly the same energy, can halve or double a heavy mass.", "These masses can depend strongly on the U, and with the same U two codes differed by a quarter in one of our tests. Real carriers in such a crystal may hop as small polarons, which are left out.", "The remaining notes are on the crystal's structure and ground state.", "In our tests on five chlorides and bromides, the gap in r²SCAN with a U was up to 1.5 eV too narrow.", "r²SCAN+U can choose the wrong magnetic order, or give one to a crystal that really has none."], "caution": "Some of these results are doubtful; see the notes after them.", "structure": {"cell": {"a": 7.419, "c": 19.314}, "sites": [["Ag", "6c", 0, 0, 0.342], ["Mn", "9d", 0.5, 0, 0.5], ["Cl", "6c", 0, 0, 0.0946], ["Cl", "18h", 0.1596, 0.8404, 0.2415]], "relaxed_in": "r²SCAN+U (U = 1.7 eV on Mn)", "starting_structure": "a calculated one, made by putting other elements into a structure from the Materials Project or the Crystallography Open Database and relaxing it with the learned potential PET-OMat"}, "values": {"electron_mass_mₑ": 0.41, "electron_masses_by_direction_mₑ": {"in the ab plane": 0.41, "along c": 0.42}, "electron_density_of_states_mass_mₑ": 0.4, "effective_density_of_conduction_states_at_300_K_per_cm3": 6.4e+18, "distance_to_the_next_conduction_band_of_its_spin_eV": 0.18, "hole_mass_mₑ": 4.0, "hole_masses_by_direction_mₑ": {"in the ab plane": 4.4, "along c": 3.4}, "hole_density_of_states_mass_mₑ": 5.1, "effective_density_of_valence_states_at_300_K_per_cm3": 2.9e+20, "distance_to_the_next_valence_band_of_its_spin_eV": 0.0}, "ground_state": {"method": "r²SCAN+U", "program": "dft", "energy_above_hull_meV_per_atom": 10, "magnetic_order": "antiferromagnetic"}, "notes_on_the_results": {"notes": ["Two bands of one spin meet at the valence top, to within 5 meV.", "The magnetic cell is twice as large as the crystal's primitive cell. That folds the bands, so the next band can be the same one, brought from another wavevector."], "on_the_method": {"known_error": "We have no test on magnets or on bands as narrow as its holes', whose masses depend strongly on the functional and the U, and whose real carriers often hop as small polarons."}}, "run_times": {"this_property": ["r²SCAN+U single point with band energies, 7 runs (26 atoms, 64 k-points, spin-polarised): from 38 s (bands at 16 k-points) to 4.1 min (bands at 160 k-points) on 16 vCPUs (Intel Xeon), summing to 15 min.", "BoltzTraP2, band interpolation and Boltzmann transport (26 atoms, 26 bands, 144 irreducible k-points): 5 s on 4 vCPUs (Intel Xeon).", "Together these used 4.0 vCPU-hours."]}}